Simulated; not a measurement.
{"material": "amorphous Si₆₂B₂₆Mg₁₂ oxynitride with 59% N", "family": "silicate glasses and oxynitrides", "design": {"base": "Si", "second": "B", "second_percent": 26, "third": "Mg", "third_percent": 12, "fourth": null, "fourth_percent": 0, "nitrogen": 59}, "nominal_atomic_percent": {"B": 11.06, "Mg": 5.1, "N": 33.91, "O": 23.56, "Si": 26.37}, "method": "One cell of this glass, which learned potentials quenched from the melt and DFT then relaxed. One cell's values scatter about the glass's. Springs kept the hot anions from pairing. So fast a quench leaves more disorder than a real glass has, and the composition may really crystallise or unmix. VASP then calculated the cells in r²SCAN+rVV10 at one k-point, without spin. A cell counts as relaxed if no force is over 0.15 eV/Å. A learned potential proposes how the ions follow a strain or a field, and directions in which it slides are pinned. That can leave one cell's modulus a fifth too high. The moduli are Voigt's averages, an upper bound. Neighbours are counted within 1.32 times the cation's usual distance to its three nearest anions, and their means are over the cations. The mean bond length averages each kind of bond's median. The formation energy is from the elements' crystals and molecules, whose runs had their own cutoff and k-meshes, with no correction. The electrons' responses are plain r²SCAN's. The spectrum is of independent electrons on a finer mesh, with the empty bands raised by HSE06's shift. Tauc's line is fitted where α is 30,000 to 200,000 per cm, and no gap is given where it ends well below the cells' lowest transitions. The index is at 633 nm, from ε∞ in a finite field, with that spectrum's dispersion.", "check_against_measurements": {"summary": "Against measurements on dense films and bulk glasses of oxides and oxynitrides, this method's mean error, and its root-mean-square error in a change, were: density 1% low and 5% (45 cases); Young's modulus 18% low and 21% (29 cases); index 1% high and 3% (34 cases); dielectric constant κ 3% low and 37% (76 cases); Tauc gap 13% low and 23% (31 cases, and 1 with no value). Over amorphous materials of all sorts, they were 1% high and 2% for 50 bond lengths, and 1% high and 13% for 53 coordination numbers. No formation energy or thermal conductivity was compared.", "properties": {"density": {"bar": "met", "least_change_taken_as_resolved": "12%"}, "Young's modulus": {"bar": "missed, with an error in a change of 21% (23% among films), against a bar of 11% and 64% for predicting no change", "least_change_taken_as_resolved": "26%"}, "refractive index": {"bar": "missed, with an error in a change of 4.1% among films, against a bar of 3.5% and 19% for predicting no change", "least_change_taken_as_resolved": "7%"}, "dielectric constant κ": {"bar": "missed, with an error in a change of 37% (45% among films), against a bar of 15% and 90% for predicting no change", "least_change_taken_as_resolved": "45%"}, "Tauc gap": {"bar": "missed, with an error in a change of 23%, against a bar of 9% and 39% for predicting no change", "least_change_taken_as_resolved": "26%"}, "mean bond length": {"bar": "missed, with an error in a change of 2.7% among films, against a bar of 2% and 22% for predicting no change", "least_change_taken_as_resolved": "4%"}, "mean coordination number": {"bar": "missed, with an error in a change of 13% (15% among films), against a bar of 10% and 69% for predicting no change", "least_change_taken_as_resolved": "17%"}}}, "atoms_in_the_cell": {"B": 11, "Mg": 5, "N": 33, "O": 24, "Si": 26}, "density_g_per_cm3": 2.664, "youngs_modulus_gpa": 158.84, "mean_coordination": 3.857, "mean_bond_length_angstrom": 1.718, "formation_energy_ev_per_atom": -1.741, "static_dielectric_constant": 7.099, "refractive_index": 1.81, "tauc_gap_ev": 5.379, "bulk_modulus_gpa": 113.653, "shear_modulus_gpa": 62.68, "electronic_dielectric_constant": 3.201, "hse06_gap_between_levels_at_gamma_ev": 4.552, "failures": [], "structure_from_the_learned_potential": {"cubic_cell_side_angstrom": 10.45, "positions_angstrom": {"B": [[4.871, 4.418, 5.526], [4.617, 2.878, 6.659], [8.454, 4.988, 1.648], [6.69, 8.469, 9.555], [6.876, 6.707, 8.11], [2.523, 3.122, 5.004], [2.547, 8.019, 4.627], [0.377, 8.012, 1.761], [1.009, 4.912, 5.476], [8.922, 9.841, 10.007], [8.441, 8.417, 7.78]], "Mg": [[10.329, 0.889, 1.064], [7.768, 7.612, 2.243], [0.277, 6.936, 6.451], [2.254, 1.695, 7.154], [3.377, 4.758, 3.254]], "N": [[5.425, 8.053, 5.066], [8.814, 4.745, 2.985], [1.838, 8.442, 8.644], [3.574, 5.888, 8.067], [8.073, 8.885, 9.093], [1.829, 8.014, 5.822], [1.737, 4.147, 4.381], [1.246, 10.386, 7.214], [3.752, 2.247, 0.277], [3.972, 9.693, 6.831], [10.118, 0.411, 4.952], [5.771, 1.21, 1.157], [1.147, 5.104, 6.837], [10.299, 10.09, 9.869], [5.087, 5.32, 4.541], [4.927, 4.087, 2.04], [9.132, 4.546, 0.389], [3.182, 9.297, 4.141], [7.309, 5.36, 8.48], [6.21, 8.96, 0.345], [7.607, 7.452, 7.045], [6.465, 9.396, 2.632], [5.683, 3.813, 6.625], [5.902, 7.473, 8.839], [10.151, 2.548, 3.658], [10.328, 5.503, 4.722], [5.129, 7.031, 2.344], [3.77, 9.747, 1.456], [3.744, 3.404, 5.641], [1.342, 5.487, 9.655], [8.422, 0.171, 0.65], [7.256, 5.708, 1.155], [1.469, 0.674, 2.573]], "O": [[2.028, 1.812, 5.13], [3.42, 7.35, 10.358], [6.557, 3.413, 10.361], [2.1, 0.875, 9.373], [7.802, 0.989, 3.4], [3.074, 6.862, 4.031], [7.918, 1.975, 5.616], [4.589, 0.022, 9.346], [6.487, 0.542, 7.486], [7.831, 2.897, 7.93], [9.621, 8.689, 6.997], [0.713, 7.572, 0.498], [4.264, 1.788, 7.418], [0.875, 4.716, 1.946], [0.914, 2.908, 0.147], [5.07, 5.534, 10.366], [9.591, 7.973, 2.208], [7.81, 6.917, 4.353], [9.119, 0.657, 7.451], [1.461, 8.458, 2.513], [7.64, 9.424, 5.131], [8.001, 4.779, 5.859], [2.323, 3.269, 8.455], [5.445, 0.343, 4.78]], "Si": [[7.231, 4.222, 7.181], [2.367, 8.966, 7.071], [2.186, 4.985, 8.17], [5.311, 2.885, 0.904], [2.315, 2.419, 9.883], [6.803, 10.302, 4.004], [7.784, 1.48, 7.16], [0.413, 4.526, 0.347], [0.114, 4.272, 3.38], [4.337, 0.605, 0.425], [4.44, 6.564, 9.293], [8.625, 5.472, 4.528], [0.872, 1.271, 4.006], [6.905, 10.384, 1.183], [1.147, 10.009, 8.952], [1.853, 7.181, 9.892], [7.089, 7.92, 5.481], [4.752, 6.838, 4.061], [5.136, 8.646, 1.666], [2.459, 9.741, 2.617], [4.909, 0.312, 7.818], [8.936, 1.587, 4.41], [7.507, 4.732, 10.115], [5.544, 5.551, 1.47], [10.144, 10.236, 6.53], [4.483, 9.528, 5.183]]}}, "structure_relaxed_by_dft": {"cubic_cell_side_angstrom": 10.423, "positions_angstrom": {"B": [[4.859, 4.401, 5.516], [4.615, 2.87, 6.667], [8.431, 4.976, 1.642], [6.677, 8.44, 9.538], [6.855, 6.697, 8.082], [2.513, 3.117, 5.0], [2.512, 7.997, 4.591], [0.365, 7.974, 1.784], [1.01, 4.917, 5.452], [8.906, 9.807, 9.994], [8.425, 8.402, 7.758]], "Mg": [[10.3, 0.911, 1.053], [7.712, 7.614, 2.203], [0.258, 6.92, 6.399], [2.273, 1.678, 7.128], [3.349, 4.771, 3.225]], "N": [[5.408, 8.035, 5.062], [8.789, 4.725, 2.973], [1.831, 8.416, 8.626], [3.577, 5.86, 8.033], [8.061, 8.857, 9.077], [1.807, 7.997, 5.794], [1.737, 4.14, 4.364], [1.249, 10.361, 7.193], [3.748, 2.245, 0.261], [3.962, 9.663, 6.822], [10.09, 0.405, 4.92], [5.752, 1.203, 1.155], [1.123, 5.093, 6.819], [10.277, 10.081, 9.844], [5.081, 5.291, 4.521], [4.906, 4.069, 2.039], [9.111, 4.538, 0.377], [3.177, 9.273, 4.121], [7.294, 5.358, 8.458], [6.216, 8.907, 0.374], [7.585, 7.44, 7.026], [6.423, 9.378, 2.645], [5.681, 3.799, 6.61], [5.88, 7.464, 8.807], [10.125, 2.546, 3.643], [10.307, 5.514, 4.693], [5.106, 7.007, 2.345], [3.74, 9.717, 1.438], [3.721, 3.398, 5.66], [1.356, 5.466, 9.633], [8.412, 0.149, 0.683], [7.235, 5.697, 1.15], [1.479, 0.694, 2.544]], "O": [[2.014, 1.802, 5.116], [3.421, 7.326, 10.333], [6.548, 3.394, 10.337], [2.115, 0.863, 9.349], [7.762, 0.999, 3.386], [3.058, 6.832, 4.017], [7.902, 1.978, 5.602], [4.607, 0.001, 9.333], [6.488, 0.533, 7.467], [7.832, 2.895, 7.922], [9.603, 8.671, 6.967], [0.731, 7.559, 0.518], [4.269, 1.78, 7.435], [0.875, 4.71, 1.931], [0.902, 2.889, 0.135], [5.059, 5.506, 10.335], [9.547, 7.903, 2.217], [7.774, 6.91, 4.317], [9.121, 0.67, 7.433], [1.434, 8.438, 2.555], [7.622, 9.417, 5.128], [7.991, 4.781, 5.843], [2.313, 3.254, 8.417], [5.417, 0.363, 4.78]], "Si": [[7.227, 4.216, 7.164], [2.355, 8.928, 7.052], [2.179, 4.968, 8.131], [5.299, 2.869, 0.903], [2.309, 2.412, 9.849], [6.772, 10.287, 4.007], [7.779, 1.48, 7.148], [0.413, 4.513, 0.338], [0.118, 4.268, 3.37], [4.316, 0.6, 0.422], [4.437, 6.543, 9.261], [8.601, 5.471, 4.501], [0.87, 1.269, 3.98], [6.888, 10.354, 1.203], [1.146, 9.984, 8.925], [1.85, 7.164, 9.868], [7.073, 7.905, 5.463], [4.737, 6.81, 4.065], [5.106, 8.615, 1.667], [2.448, 9.722, 2.608], [4.91, 0.298, 7.803], [8.907, 1.59, 4.386], [7.488, 4.722, 10.085], [5.524, 5.531, 1.471], [10.125, 10.213, 6.501], [4.465, 9.505, 5.175]]}}, "run_times": ["melt and quench on the learned potential PET-MAD-S 1.6 (with VASP's single points, to correct its pressure), 6 runs (96 to 101 atoms): 4,671 to 5,143 s each on 4 vCPUs (AMD EPYC).", "r²SCAN+rVV10 relaxation in VASP, 6 runs (96 to 101 atoms): 159 to 452 s each on 16 vCPUs (AMD EPYC).", "r²SCAN response to a field in VASP, 4 runs (96 to 101 atoms): 905 to 2,482 s each on 16 vCPUs (AMD EPYC).", "r²SCAN+rVV10 force constants in VASP, 4 runs (96 to 101 atoms): 343 to 544 s each on 16 vCPUs (AMD EPYC).", "r²SCAN+rVV10 elastic constants in VASP, 6 runs (96 to 101 atoms): 738 to 2,128 s each on 16 vCPUs (AMD EPYC).", "HSE06 levels in VASP, 4 runs (96 to 101 atoms): 66 to 143 s each on 16 vCPUs (AMD EPYC).", "r²SCAN optical spectrum in VASP, 4 runs (96 to 101 atoms): 447 to 1,012 s each on 16 vCPUs (AMD EPYC)."]}